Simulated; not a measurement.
{"formula": "LuPtSb", "space_group": "F-43m", "property": "second-order optical susceptibility", "method": {"name": "r²SCAN perturbation theory to third order, for the electrons at low frequency with the ions held", "program": "The DFT code, with our own scripts for the figures over directions", "known_error": "The error of these figures isn't known, since our tests against measurement counted no such run."}, "notes": ["The response has local fields but no excitons, and keeps r²SCAN's own gap, which is about 0.1 eV on its k-mesh, though a mesh can miss the band edges.", "A direction in square brackets is a lattice vector's.", "The remaining notes are on the crystal's structure and ground state.", "With spin–orbit coupling a gap in r²SCAN is usually too narrow, so it needn't be nearer the real one than the gap without."], "caution": "Some of these results are doubtful; see the notes after them.", "structure": {"cell": {"a": 6.494}, "sites": [["Lu", "4a", 0, 0, 0], ["Pt", "4c", 0.25, 0.25, 0.25], ["Sb", "4b", 0.5, 0.5, 0.5]], "relaxed_in": "r²SCAN", "starting_structure": "a calculated one from the Materials Project"}, "values": {"powder_d_pm_per_V": null, "largest_d_with_pump_and_harmonic_polarised_alike_pm_per_V": null}, "ground_state": {"method": "r²SCAN", "program": "dft", "energy_above_hull_meV_per_atom": 0, "magnetic_order": "none"}, "notes_on_the_results": {"notes": ["This run failed a check, so its figures are only in these notes, as calculated, and aren't given as values. In r²SCAN the gap is only 0.13 eV, under our limit of 0.3 eV, below which a response of third order may be far off. In r²SCAN the least direct gap is only 0.13 eV, under our limit of 0.7 eV, below which a response of third order depends strongly on the gap, and may not be converged.", "d = χ⁽²⁾/2 in pm/V, with x, y and z along a, b and c: d₁₄ = −6284, and symmetry gives the rest.", "Kurtz and Perry's root mean square over orientations, as for a powder, is 5311 pm/V. With the pump and its harmonic polarised alike, d reaches 7256 pm/V, along [111].", "The electrons' refractive index at low frequency is 4.563. Miller's ratio, the powder's d over the cube of the mean susceptibility of 19.8, is 0.682 pm/V. The run bounds its own numerical error at 1.65 pm/V in an entry of d.", "Spin–orbit coupling, which this response leaves out, closes the crystal's calculated gap, and if it closes the real one these values don't hold.", "The remaining notes are on the crystal's structure and ground state.", "Without spin–orbit coupling, a narrow gap in r²SCAN of a compound of Sb, Te, Hg or Tl can be too wide as well as too narrow."]}, "run_times": {"this_property": ["r²SCAN DFPT Raman tensors and χ⁽²⁾ with their ground state (3 atoms, 5×5×5 k-mesh, 10×10×10 k-mesh for the density and further k-points of its own for the field's response): 71 s on 16 vCPUs (AMD EPYC)."]}}